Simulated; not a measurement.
{"formula": "Sr2AgGa4Sn3", "space_group": "P-4m2", "property": "Bader charges", "method": {"name": "r²SCAN, with Bader's analysis of the density", "program": "our DFT code", "known_error": "In our tests on over 100 crystals, our DFT code's and VASP's mean charges of an element differed by 0.01 e in the median, and by about 0.3 e at most, in perchlorates, where our DFT code's match a calculation with all the electrons."}, "notes": ["Sites are numbered by element in the order of the structure's list, and are given only where an element's atoms differ by 0.05 e or more.", "A Bader charge is not an oxidation state: in a salt it's usually smaller, and in an alloy it also counts how the atoms share the space.", "Our own script averages the atoms' charges, and gives any maximum of the density on a bond between two like atoms of a non-metal or metalloid to those atoms.", "Electrons between the atoms, as in an electride, count as an atom's unless the density has a maximum there.", "The values leave out spin–orbit coupling.", "The remaining notes are on the crystal's structure and ground state.", "r²SCAN puts grey tin, the reference for Sn, about 0.1 eV per atom too far below white tin, the metal (against the real difference in Mehl et al., arXiv:2010.07168). So a metal's formation energy can be about 0.1 eV too high for each Sn atom, as our fit to measured intermetallics also finds, with a wide scatter. That changes its energy above the hull only where elemental Sn is a competing phase."], "values": {"mean_charges_e": {"Sr": 1.42, "Ag": -0.56, "Ga": -0.23, "Sn": -0.46}, "charges_of_unlike_sites_e": {"Ga1": -0.2, "Ga2": -0.19, "Ga3": -0.26, "Sn1": -0.32, "Sn2": -0.52}, "mean_basin_volumes_Å3": {"Sr": 21.2, "Ag": 25.7, "Ga": 22.6, "Sn": 30.5}}, "structure": {"cell": {"a": 4.79, "c": 10.902}, "sites": [["Sr", "2g", 0, 0.5, 0.2443], ["Ag", "1a", 0, 0, 0], ["Ga", "1c", 0.5, 0.5, 0.5], ["Ga", "1d", 0, 0, 0.5], ["Ga", "2g", 0, 0.5, 0.8753], ["Sn", "1b", 0.5, 0.5, 0], ["Sn", "2g", 0, 0.5, 0.6294]], "relaxed_in": "r²SCAN", "starting_structure": "a calculated one from the Alexandria database"}, "ground_state": {"method": "r²SCAN", "program": "our DFT code", "energy_above_hull_meV_per_atom": 90, "magnetic_order": "none"}, "run_times": {"this_property": ["Our DFT code, r²SCAN single point with Bader charges (10 atoms, 384 k-points): 72 s on 4 vCPUs (Intel Xeon)."]}}